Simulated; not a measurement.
{"formula": "TlBi2ScO6", "space_group": "R3", "property": "refractive index and optical absorption", "method": {"name": "r²SCAN by independent particles, moved to HSE06's gap, without excitons, local fields, phonons or spin–orbit coupling", "program": "dft", "known_error": "In our tests on 54 crystals with direct gaps over 1.2 eV, it missed the refractive index measured below the gap by 3% on average, while Abbe numbers were about a quarter too high, and absorption near the edge was often only half the measured."}, "notes": ["If p, d or f levels of Tl and Bi form a band edge, spin–orbit coupling mixes them, which can brighten a weak or forbidden transition, though not one that parity forbids.", "The onsets share the error of HSE06's gap. In our tests on 150 semiconductors to which it gave 1 to 4 eV, HSE06 missed the measured gap by 0.3 eV on average, and was up to about 1 eV too narrow in ionic ones.", "Coordinates of k are in the reciprocal axes of the conventional cell.", "The remaining notes are on the crystal's structure and ground state.", "The gap in r²SCAN is typically 20 to 30% too narrow, by our tests."], "caution": "Some of these results are doubtful; see the notes after them.", "values": {"refractive_index_at_long_wavelengths": 2.32, "electronic_permittivity": 5.39, "refractive_index_at_589_nm": 2.42, "refractive_index_at_589_nm_by_polarisation": {"across c": 2.46, "along c": 2.34}, "birefringence_at_long_wavelengths": 0.092, "birefringence_at_589_nm": 0.119, "abbe_number": 17, "onset_of_direct_absorption_at_1_per_μm_eV": 3.83, "onset_above_band_gap_eV": 0.21, "onset_of_direct_absorption_at_10_per_μm_eV": 3.83, "direct_absorption_at_589_nm_per_μm": 0, "efficiency_of_an_ideal_solar_cell_0.5_μm_thick_by_direct_absorption_percent": 0.2}, "structure": {"cell": {"a": 5.89, "c": 14.664}, "sites": [["Tl", "3a", 0, 0, 0], ["Bi", "3a", 0, 0, 0.2191], ["Bi", "3a", 0, 0, 0.7231], ["Sc", "3a", 0, 0, 0.5073], ["O", "9b", 0.0212, 0.4202, 0.783], ["O", "9b", 0.043, 0.7589, 0.6131]], "relaxed_in": "r²SCAN", "starting_structure": "a calculated one from the Alexandria database"}, "ground_state": {"method": "r²SCAN", "program": "dft", "energy_above_hull_meV_per_atom": 42, "magnetic_order": "none"}, "notes_on_the_results": {"notes": ["Every transition is moved up by 0.85 eV, which makes the least direct gap 3.83 eV, as in HSE06. The band gap in HSE06 is 3.62 eV, and without phonons nothing is absorbed between the two.", "The transition across r²SCAN's least direct gap, at a point near k = (0.34, −0.28, 1.01), is weak: its Kane energy 2|p|²/m is 0.74 eV, as a mean over polarisations (1.0 across c and 0.18 along c). The first transition at that point whose mean Kane energy is 1 eV or more lies 2.75 eV higher. But absorption is strong just above that gap, so the transition across the least direct gap doesn't describe the edge.", "Up to 11 eV, the mean ε₂, smoothed by 0.1 eV, has peaks of 5.1 at 4.0 eV, 7.6 at 5.4 eV, 8.4 at 7.0 eV and 5.8 at 8.6 eV.", "Spin–orbit coupling, which is left out, narrows the least direct gap by 0.18 eV, and may move the onsets by as much."]}, "run_times": {"this_property": ["HSE06 single point with band energies (10 atoms, 4×4×4 k-mesh, bands at 1 k-point): 11 s on 16 vCPUs (AMD EPYC).", "r²SCAN single point with independent-particle optics (10 atoms, 5×5×5 k-mesh, 82 bands, k·p interpolation between the k-points): 38 s on 4 vCPUs (Intel Xeon).", "r²SCAN single point with independent-particle optics (10 atoms, 5×5×5 k-mesh, 1 k-point for the optics, 22 empty bands): 16 s on 4 vCPUs (Intel Xeon).", "Together these used 6.5 vCPU-minutes."]}}